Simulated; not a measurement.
{"formula": "FeNb2VSe10", "space_group": "Pm", "property": "orbital make-up of the electronic states", "method": {"name": "r²SCAN+rVV10, with Löwdin's projections of the states", "program": "our DFT code", "known_error": "In our tests on 61 crystals, our DFT code and VASP agreed within 0.05 eV on a centre and 1 point on a share nine times in ten, but another choice of orbitals often changes a share by 10 to 60% of itself, and typically moves a centre by 0.1 eV, or by 0.3 for an early metal's d and 0.7 for a metal's p."}, "notes": ["Our DFT code projects the states on free atoms' orbitals, made orthogonal by Löwdin's method, and our own script averages over energy, so counts and shares are approximate.", "A shell's centre is the mean energy of the middle 80% of its filled states, over all its element's atoms, and its marks are the means around their 10% and 90% points. Its count includes its share of the bonds, so a formally empty shell has one too.", "Energies are from the Fermi level, and states are counted down to −12 eV, or −17 for Nb 4d, V 3d and Se 4p. A shell may have gaps between its marks, so its centre is a mean and needn't be a level. Weight in a distant band can pull a mark far out, and the centre too.", "Densities of states are of both spins, and are converged to about 5%, except beside narrow peaks and in dips. Those at the Fermi level are averaged over about 0.1 eV, so beside a steep edge they take in its tail.", "The rest of the states lies in shells that aren't named, such as most elements' outer s, or in no orbital, as between the atoms. Most metals' empty p shells aren't projected on, so their neighbours' counts and shares take in part of that weight.", "These states are calculated without spin–orbit coupling, which would split Se 4p.", "The remaining notes are on the crystal's structure and ground state.", "Without a U, r²SCAN+rVV10 can turn an insulating sulfide or selenide with moments into a metal, as r²SCAN did GaV₄S₈ in our tests, though most such metals had no gap in HSE06 either.", "r²SCAN+rVV10 can give a metal moments that are too large, or that the real one lacks, and can choose the wrong order."], "caution": "The crystal's structure or ground state is in some doubt; see the notes after the results.", "values": {"filled_shells": {"Fe 3d": {"electrons_per_atom": 6.4, "centre_eV": -3.52, "lower_mark_eV": -5.0, "upper_mark_eV": -0.8}, "Nb 4d": {"electrons_per_atom": 4.0, "centre_eV": null, "lower_mark_eV": null, "upper_mark_eV": -1.1}, "V 3d": {"electrons_per_atom": 3.8, "centre_eV": -2.05, "lower_mark_eV": -5.2, "upper_mark_eV": -0.4}, "Se 4p": {"electrons_per_atom": 4.3, "centre_eV": -3.48, "lower_mark_eV": -5.8, "upper_mark_eV": -1.2}}, "states_at_the_fermi_level_per_eV_per_atom": 0.33, "mean_states_per_eV_per_atom_in_ranges_from_the_fermi_level": {"−1.5 to 0 eV": 0.45, "−0.3 to 0 eV": 0.36, "0 to 0.3 eV": 0.26, "0 to 1.5 eV": 0.5}, "shares_at_the_fermi_level_percent": {"Se 4p": 50, "Nb 4d": 23, "Fe 3d": 12, "V 3d": 11, "the rest": 4}, "states_at_the_fermi_level_per_eV_per_atom_of_its_element": {"Fe 3d": 0.57, "Nb 4d": 0.52, "V 3d": 0.5, "Se 4p": 0.23}}, "structure": {"cell": {"a": 10.473, "b": 3.491, "c": 9.171, "beta": 115.16}, "sites": [["Fe", "1a", 0, 0, 0], ["Nb", "1a", 0.4435, 0, 0.7147], ["Nb", "1b", 0.7179, 0.5, 0.1655], ["V", "1b", 0.1827, 0.5, 0.8914], ["Se", "1a", 0.1728, 0, 0.6825], ["Se", "1a", 0.2548, 0, 0.1064], ["Se", "1a", 0.5941, 0, 0.2819], ["Se", "1a", 0.7144, 0, 0.9497], ["Se", "1a", 0.8446, 0, 0.4002], ["Se", "1b", -0.0085, 0.5, 0.1966], ["Se", "1b", 0.3235, 0.5, 0.4769], ["Se", "1b", 0.4464, 0.5, 0.9305], ["Se", "1b", 0.5722, 0.5, 0.6046], ["Se", "1b", 0.9256, 0.5, 0.7907]], "relaxed_in": "r²SCAN+rVV10", "starting_structure": "a calculated one from the Alexandria database"}, "ground_state": {"method": "r²SCAN+rVV10", "program": "our DFT code", "energy_above_hull_meV_per_atom": 10, "magnetic_order": "antiferromagnetic"}, "notes_on_the_results": {"notes": ["Part of Nb 4d lies far down, among the s bands, which pull its lower mark down to −9.5 eV, and can pull its centre too, which comes out at −3.50 eV, so neither is given as a value.", "Within 1.5 eV of the Fermi level the density of states, per eV and atom and averaged over about 0.1 eV, is highest (0.93) at +1.30 eV. Within 1.5 eV of the Fermi level it is lowest (0.20) at +0.30 eV.", "The remaining notes are on the crystal's structure and ground state.", "The crystal's relaxation moved far from the starting structure."]}, "run_times": {"this_property": ["Our DFT code, r²SCAN+rVV10 single point with density of states (28 atoms, 120 k-points, 532-point k-mesh for the density of states, spin-polarised): 18 min on 16 vCPUs (AMD EPYC)."]}}